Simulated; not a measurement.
{"formula": "LiZr5P6", "space_group": "C2/m", "property": "optical response and colour of a metal", "method": {"name": "r²SCAN", "program": "dft", "known_error": "In our tests on 21 metals, its reflectance near 633 nm missed the measured one by 4 percentage points in the median, but by 19 to 28 in copper, TiN and AuAl₂, and in an earlier test by 38 in VN."}, "notes": ["The spectrum is that of independent particles, without local fields or spin–orbit coupling. The free electrons' damping isn't calculated, but taken as 0.1 eV. The transitions between bands are smeared by 0.1 eV, and their lifetimes, which would smooth peaks and dips, are left out.", "A reflectance is a flat surface's at normal incidence, and the colour is that of its mirror reflection in daylight. They and ε are means over polarisations. The film is free-standing and has that mean ε, and the sunlight is AM1.5G. The sphere is far smaller than the wavelength, and a value for a range is a mean over photon energy. The dip is the lowest clear local minimum from 390 to 750 nm, and its place is only rough.", "The lowest plasmon is taken as the first energy at which ε₁ rises through zero with an ε₂ under 2, or under 5 if that zero is sharp. The strongest peak of energy loss can lie far higher. Over 8 eV ε₁ often grazes zero, so the plasmon can be many eV wide, and another zero could have counted. Its energy hasn't been tested against measurement."], "values": {"unscreened_plasma_energy_of_free_electrons_eV": 4.38, "least_unscreened_plasma_energy_over_polarisations_eV": 4.05, "polarisation_of_plasmon_and_onset": "in the direction in which the crystal conducts best", "lowest_plasmon_eV": 18.47, "interband_onset_eV": null, "reflectance_percent": {"450 nm": 39, "550 nm": 38, "633 nm": 38, "650 nm": 37}, "permittivity_at_633_nm": {"ε1": 5.3, "ε2": 11}, "dip_in_reflectance": {"wavelength_nm": 670, "reflectance_percent": 37}, "interband_ε2": {"0.5 eV": 29, "0.75 eV": 22, "1 eV": 15, "1.25 eV": 11, "1.5 eV": 9.4, "2 eV": 11, "3 eV": 14, "5 eV": 9.9}, "colour_CIELAB": {"L*": 68, "a*": 1, "b*": -2, "C*": 2}, "sunlight_absorbed_by_an_opaque_piece_percent": 52, "daylight_through_a_10_nm_film_percent": 38, "width_of_hyperbolic_range_eV": 0.0, "absorption_of_a_small_sphere_in_water_um2_per_um3": {"400 to 700 nm": 13, "700 to 1350 nm": 10}, "mean_interband_ε2_from_800_to_2500_nm": 16}, "structure": {"cell": {"a": 6.477, "b": 11.205, "c": 6.479, "beta": 109.54}, "sites": [["Li", "2a", 0, 0, 0], ["Zr", "2d", 0, 0.5, 0.5], ["Zr", "4g", 0, 0.3345, 0], ["Zr", "4h", 0, 0.164, 0.5], ["P", "4i", 0.2484, 0, 0.7532], ["P", "8j", 0.2487, 0.1657, 0.2494]], "relaxed_in": "r²SCAN", "starting_structure": "a calculated one from the Alexandria database"}, "ground_state": {"method": "r²SCAN", "program": "dft", "energy_above_hull_meV_per_atom": 0, "magnetic_order": "none"}, "notes_on_the_results": {"notes": ["The free electrons' plasma energy is 4.38 eV (4.9 at 43° from c, 4.1 along b and 4.0 at 23° from a). The plasmon is given for light polarised in the direction in which the crystal conducts best. That polarisation's ε₁ first rises through zero at 1.45 eV, but with an ε₂ of 7.7 that is too damped to count as a plasmon. The lowest zero that is sharp, or has little loss, is the plasmon at 18.47 eV.", "Up to 8 eV, the mean ε₂ of the transitions between bands has a local peak of 14 at 3.0 eV. For light polarised in the direction in which the crystal conducts best, the ε₂ of the transitions between bands is already over 1 at 0.3 eV, the lowest energy that is looked at, so no onset is given. A clear window, in which it stays under 1 just above the plasmon, is looked for only where the plasmon lies under 5 eV.", "At 633 nm, depending on the polarisation, the reflectance runs from 34 to 40%, a contrast of 7 points by the unrounded values.", "Between 0.5 and 5 eV, a small sphere of it in water absorbs with its most prominent peak at 1.40 eV, where its cross-section for each volume is 14 μm² per μm³ and ε is −1.1 + 7.6i for the polarisation that absorbs most. By 5 eV that cross-section has risen further, to 46. The sphere's plasmon needs ε₁ near −3.5 and a small ε₂.", "From 5.63 eV to 5.79 eV, ε₁ is negative for one polarisation and positive for another, and that is the widest of several such stretches. But to count as hyperbolic it has to be larger in size than ε₂ in both, and no such range is 0.05 eV wide. Within that stretch it comes nearest at 5.72 eV, where ε is −0.80 + 9.4i at 9° from a and 0.13 + 8.7i nearly perpendicular to the ab plane."]}, "run_times": {"this_property": ["r²SCAN single point with independent-particle optics (12 atoms, 256 k-points, 128-point k-mesh for the optics, 138 bands, k·p interpolation between the k-points): 47 s on 16 vCPUs (Intel Xeon)."]}}